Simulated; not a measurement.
{"formula": "Ti2Ni", "space_group": "Fd-3m", "property": "surface energy and work function", "of": {"face": "(1 1 1)", "terminations": ["3 Ni, with 3 Ti at 0.18 Å beneath it as cut", "3 Ti, with Ti at 0.40 Å beneath it as cut"]}, "method": {"name": "r²SCAN on a slab", "program": "dft", "known_error": "In our r²SCAN tests on four faces of Fe and Ni, work functions were 0.25 to 1.0 eV too low, and Fe's mean surface energy matched measurement; other magnets' are untested."}, "notes": ["The slab was started in the crystal's magnetic order, and no other was tried at the face.", "The surface stress is rough: in our test on one face of a metal, it went from 0.8 to 1.9 N/m with the mesh and the thickness.", "The cut breaks 27.4 Ti–Ni (2.49 to 2.89 Å) and 27.4 Ti–Ti (2.90 to 2.99 Å) bonds per nm², for the two new faces together.", "The slab's two sides differ, so its energy and stress are their means, and any pair of numbers is in the order of the terminations.", "The slab is bare and stoichiometric. A learned potential (PET-OMat) chose its cut and starting positions, from which r²SCAN relaxed it, with its middle held. A reconstruction may have been missed, and no other thickness was tried."], "caution": "The crystal's structure or ground state is in some doubt; see the notes after the results.", "structure": {"origin_choice": 2, "cell": {"a": 11.24}, "sites": [["Ti", "16c", 0, 0, 0], ["Ti", "48f", 0.4385, 0.125, 0.125], ["Ni", "32e", 0.2165, 0.2165, 0.2165]], "relaxed_in": "r²SCAN", "starting_structure": "a measured one from the Crystallography Open Database", "slab": {"atoms": 48, "thickness_A": 13.0, "surface_cell": {"a": 7.95, "b": 7.95, "gamma": 120.0}}}, "values": {"mean_surface_energy_J_per_m2": 2.25, "work_function_eV": [4.15, 3.96], "mean_tensile_surface_stress_averaged_over_directions_N_per_m": 1.2, "outer_atoms_move_out_from_slab_middle_A": [{"Ni": -0.2}, {"Ti": -0.27}]}, "ground_state": {"method": "r²SCAN", "program": "dft", "energy_above_hull_meV_per_atom": 0, "magnetic_order": "ferromagnetic", "kind_of_order_is_decided_in_this_method": false}, "notes_on_the_results": {"notes": ["Another cut of this face gives 2.15 J/m², as the mean of its two sides.", "The remaining notes are on the crystal's structure and ground state.", "The magnetic order is undecided, since the lowest states are too close to rank with confidence. DFT often gives a metal weak moments that the real one lacks, so this one's may not be real."]}, "run_times": {"this_property": ["The learned potential PET-OMat, first guess at the structure, which DFT may not use (24 atoms): 8 s on 4 vCPUs (AMD EPYC).", "The learned potential PET-OMat, screening and relaxations of candidate slabs, 3 runs (at most 96 atoms): from 79 s (1 face) to 2.7 min (5 faces) on 16 vCPUs, summing to 5.6 min.", "r²SCAN relaxation in a fixed cell, 7 runs (spin-polarised, cell with vacuum): from 12 min (48 atoms, 25 k-points, 6 steps) to 5.0 h (96 atoms, 15 k-points, 8 steps) on 16 vCPUs, summing to 17 h.", "r²SCAN relaxation in a fixed cell (48 atoms, 25 k-points, spin-polarised, cell with vacuum, 7 steps): 34 min on 32 vCPUs (Intel Xeon).", "r²SCAN single point, 10 runs (spin-polarised): from 4.5 min (24 atoms, 490 k-points) to 2.2 h (24 atoms, 595 k-points) on 16 vCPUs, summing to 5.4 h.", "r²SCAN single point, 8 runs (spin-polarised): from 8.5 min (24 atoms, 595 k-points) to 2.6 h (48 atoms, 280 k-points) on 32 vCPUs, summing to 6.9 h.", "Together these used 605 vCPU-hours.", "These runs were for 8 cuts of its faces together."]}}